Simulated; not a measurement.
{"formula": "SrFePdP", "space_group": "P4/nmm", "property": "orbital make-up of the electronic states", "method": {"name": "r²SCAN, with Löwdin's projections of the states", "program": "our DFT code", "known_error": "In our tests on 61 crystals, our DFT code and VASP agreed within 0.05 eV on a centre and 1 point on a share nine times in ten, but another choice of orbitals often changes a share by 10 to 60% of itself, and typically moves a centre by 0.1 eV, or by 0.3 for an early metal's d and 0.7 for a metal's p."}, "notes": ["Our DFT code projects the states on free atoms' orbitals, made orthogonal by Löwdin's method, and our own script averages over energy, so counts and shares are approximate.", "A shell's centre is the mean energy of the middle 80% of its filled states, over all its element's atoms, and its marks are the means around their 10% and 90% points. Its count includes its share of the bonds, so a formally empty shell has one too.", "Energies are from the Fermi level, and states are counted down to −12 eV, or −17 for P 3p. A shell may have gaps between its marks, so its centre is a mean and needn't be a level. Weight in a distant band can pull a mark far out, and the centre too.", "Densities of states are of both spins, and are converged to about 5%, except beside narrow peaks and in dips. Those at the Fermi level are averaged over about 0.1 eV, so beside a steep edge they take in its tail.", "The rest of the states lies in shells that aren't named, such as most elements' outer s, or in no orbital, as between the atoms. Most metals' empty p shells aren't projected on, so their neighbours' counts and shares take in part of that weight.", "The empty d shell of Sr is projected on for the shares, and not for the counts.", "The d shell of Sr is wide enough to take in part of the neighbours' states, so its weight at the Fermi level can be too high.", "The remaining notes are on the crystal's structure and ground state.", "r²SCAN puts the magnetic metals Cr, Fe and Co too low in energy beside many of their compounds, so one that has been made can seem unstable, most of all where that element is among its competing phases.", "In square sheets of Fe in tetrahedra, r²SCAN gives moments that are too large, and often a gap. Real crystals with such sheets are mostly metals, with smaller moments or, as in FeSe and LiFeAs, no magnetic order.", "r²SCAN can give a metal moments that are too large, or that the real one lacks, and can choose the wrong order."], "caution": "The crystal's structure or ground state is in some doubt; see the notes after the results.", "structure": {"origin_choice": 2, "cell": {"a": 3.83, "c": 10.766}, "sites": [["Sr", "2c", 0.25, 0.25, 0.2719], ["Fe", "2a", 0.75, 0.25, 0], ["Pd", "2b", 0.75, 0.25, 0.5], ["P", "2c", 0.25, 0.25, 0.881]], "relaxed_in": "r²SCAN", "starting_structure": "a calculated one from the Alexandria database"}, "values": {"filled_shells": {"Fe 3d": {"electrons_per_atom": 6.8, "centre_eV": -2.93, "lower_mark_eV": -5.1, "upper_mark_eV": -0.9}, "Pd 4d": {"electrons_per_atom": 9.5, "centre_eV": -2.28, "lower_mark_eV": -3.5, "upper_mark_eV": -1.0}, "P 3p": {"electrons_per_atom": 4.3, "centre_eV": -3.95, "lower_mark_eV": -5.7, "upper_mark_eV": -1.5}}, "states_at_the_fermi_level_per_eV_per_atom": 0.33, "mean_states_per_eV_per_atom_in_ranges_from_the_fermi_level": {"−1.5 to 0 eV": 0.82, "−0.3 to 0 eV": 0.29, "0 to 0.3 eV": 0.46, "0 to 1.5 eV": 0.64}, "shares_at_the_fermi_level_percent": {"Fe 3d": 41, "Sr 4d": 19, "Pd 4d": 17, "P 3p": 5, "the rest": 19}, "states_at_the_fermi_level_per_eV_per_atom_of_its_element": {"Sr 4d": 0.25, "Fe 3d": 0.55, "Pd 4d": 0.22, "P 3p": 0.069}}, "ground_state": {"method": "r²SCAN", "program": "our DFT code", "energy_above_hull_meV_per_atom": 187, "magnetic_order": "antiferromagnetic"}, "notes_on_the_results": {"notes": ["Within 1.5 eV of the Fermi level the density of states, per eV and atom and averaged over about 0.1 eV, is highest (1.70) at −1.10 eV. Within 1.5 eV of the Fermi level it is lowest (0.26) at −0.15 eV.", "The remaining notes are on the crystal's structure and ground state.", "In its magnetic order, a distortion strains the crystal by up to 0.9%, which is averaged out in the structure that is given."]}, "run_times": {"this_property": ["Our DFT code, r²SCAN single point with density of states, 2 runs (16 atoms, 7×7×7 k-mesh, 13×13×13 k-mesh for the density of states, spin-polarised): 61 s to 2.1 min each on 16 vCPUs.", "Of these, the runs added for the analysis of the shells (methods run: r²SCAN) used 16 vCPU-minutes.", "Of these, the runs added for the analysis of the Fermi level (methods run: r²SCAN) used 34 vCPU-minutes.", "A calculation may also rest on runs that weren't added for it."]}}